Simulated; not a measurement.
{"material": "amorphous SiO₂/largely crystalline HfO₂ with an oxide layer of 75% Ac and 25% Ce", "family": "dipole layers between amorphous silica and largely crystalline hafnia", "design": {"dopant": "Ac", "codopant": "Ce", "share": 25}, "added_cations_1e14_per_cm2": {"Ac": 5.44, "Ce": 1.81}, "method": "Learned potentials made this structure. NEP89 quenched the two films, and PET-MAD relaxed them, and then, with every mass set to 25 u, melted the middle of the stack at 5000 K, held it at 3200 K for 4.5 ps, cooled it to 1400 K in 9 ps and then to 100 K, and relaxed it. r²SCAN at 500 eV (PAW, Γ point, dipole correction) then relaxed it for up to 12 steps, towards 0.12 eV/Å. Atoms tagged 0 stayed where the potentials put them, and those tagged 2 moved as one body. The undoped stacks' and crystalline oxides' values were calculated beforehand in the DFT code, with the same PAW files. A threshold shift is the vacuum step of a blank, which is the same stack with a layer of HfO₂, less this stack's.", "check_against_measurements": "This method missed its check: for six elements, differences between mean shifts were 0.32 V off, where 0.25 was allowed and predicting no change gives 0.44. That supports a large change's direction, and not its size. The other quantities are unchecked. No measured shift was compared for Ac. No measured shift was compared for Ce.", "limits": "There is no silicon channel, gate metal or fixed charge, and the layer was put at the interface by hand. The potentials have no explicit long-range electrostatics. PET-MAD's energies favour large dipoles more than r²SCAN's do, so it probably exaggerates differences between layers. The slab's free faces can set its gap. The melt's height is fixed by an assumed volume for each oxide, which the added thickness mostly repeats.", "note": "This is one small glass. Its step scatters from glass to glass by 0.6 to 1.2 V, depending on the layer, so only the mean of many is a prediction. A state's shares are as the DFT code divides it among the atoms, and another division would give other shares.", "zero_of_the_shifts": "The blank only adds HfO₂ to HfO₂, which should shift nothing, yet its vacuum step lies 0.26 ± 0.05 V from that of the stack with no layer, for an unknown cause. So the zero of these shifts is unsure by about that much, and those from the blank were mostly more negative than the measured ones.", "threshold_shift_of_all_cells_V": {"mean": -0.518, "standard_error": 0.067, "cells": 126, "mean_from_the_stack_with_no_layer": -0.249}, "r2SCAN": {"vacuum_step_hafnia_less_silica_eV": -1.348, "slab_gap_eV": 1.59, "highest_filled_state_shares": {"Si": 0.0, "O": 0.95, "Hf": 0.04, "Ac": 0.01, "Ce": 0.0}, "lowest_empty_state_shares": {"Si": 0.0, "O": 0.03, "Hf": 0.0, "Ac": 0.0, "Ce": 0.97}, "threshold_shift_V": -0.794, "largest_force_left_eV_per_angstrom": 0.074, "dopants": {"Ac": {"effective_coordination_number": 6.17, "oxygen_bond_angstrom": 2.549, "share_of_its_oxygens_on_Si": 0.64, "share_of_its_oxygens_on_Hf": 0.42}, "Ce": {"effective_coordination_number": 3.77, "oxygen_bond_angstrom": 2.148, "share_of_its_oxygens_on_Si": 0.33, "share_of_its_oxygens_on_Hf": 0.33}}, "Si_O_Si_bridges": 39, "oxygens_on_one_Si": 18, "O_O_bonds": 0}, "structure_from_the_learned_potentials": {"cell_angstrom": [10.5, 10.5, 30.0], "elements": "Si Si O O O Si O Si Si O O Si O O Si O O O O O O Si O O Si Si Si Si O O O Si O O O O Si O Si O O O O O Si O O O Si O O Si O Si O O Si O O O Si O Si O O O O O Si O Si O Hf O Hf O O O O O O O O O Hf Hf Hf Hf O O O O O O O Hf Hf Hf O O O O O Hf Hf O O O O Hf O Hf O O O Hf O Hf Hf O Hf O O Hf O O O O Hf Hf Hf O Hf O O O O O Hf O Hf O O O Ac O O Ac Ac Ce O O O Ce O O O Ac O O O Ac O Ac O", "tags": "110100111011100001001011010000100110001000000011011111000101111100111011111111111121212121222112112221222221222212122122121212212121112121111222111111111111111111111", "positions_angstrom": [[8.128, 5.266, 13.02], [5.631, 7.444, 9.527], [6.332, 1.3, 5.246], [5.105, 2.076, 11.597], [5.314, 8.679, 8.453], [4.929, 1.329, 6.099], [5.197, 10.113, 12.469], [8.647, 3.797, 10.548], [1.415, 8.13, 13.665], [9.841, 3.925, 6.973], [8.838, 2.301, 11.104], [2.526, 8.146, 16.336], [2.396, 9.363, 13.307], [1.359, 10.039, 5.492], [8.41, 9.022, 7.44], [3.289, 8.158, 5.673], [5.456, 6.79, 6.469], [7.615, 4.51, 11.633], [3.045, 9.826, 7.685], [9.927, 9.384, 7.011], [4.379, 6.547, 10.057], [8.284, 3.799, 7.434], [3.554, 4.086, 12.806], [5.183, 2.503, 14.171], [10.483, 0.13, 6.138], [9.013, 8.191, 12.86], [7.74, 1.018, 6.02], [6.879, 6.454, 7.164], [4.402, 2.863, 6.18], [0.426, 1.409, 7.008], [1.353, 2.97, 11.514], [3.821, 6.833, 6.452], [3.861, 0.31, 5.409], [7.641, 3.221, 18.881], [10.055, 4.661, 10.66], [8.003, 7.577, 6.835], [0.567, 2.962, 7.399], [3.082, 6.84, 7.93], [0.953, 3.913, 10.264], [7.867, 2.301, 7.007], [8.279, 9.181, 9.032], [9.19, 0.723, 5.266], [6.716, 6.516, 8.783], [3.444, 5.372, 5.825], [4.472, 10.071, 8.459], [1.948, 3.514, 6.825], [2.043, 7.087, 17.429], [4.196, 0.069, 9.989], [2.856, 9.693, 6.055], [8.907, 6.629, 12.509], [5.334, 0.222, 17.191], [3.317, 5.731, 9.111], [6.423, 8.167, 10.726], [7.759, 9.361, 15.433], [8.104, 3.951, 9.026], [0.556, 2.949, 9.017], [3.469, 4.04, 6.775], [8.299, 8.314, 14.303], [7.447, 10.14, 6.802], [6.9, 5.557, 13.996], [4.586, 2.953, 15.665], [1.643, 6.633, 13.204], [4.15, 2.641, 12.826], [9.148, 4.173, 13.707], [3.98, 4.497, 8.28], [5.157, 0.792, 7.633], [2.043, 5.105, 9.905], [6.762, 0.292, 10.499], [5.264, 0.486, 11.161], [7.414, 4.981, 6.739], [7.51, 9.348, 10.446], [8.488, 9.256, 11.738], [7.73, 4.004, 20.672], [0.252, 9.304, 18.369], [6.069, 8.913, 18.214], [8.998, 5.64, 20.615], [7.785, 7.847, 18.721], [8.281, 1.62, 16.918], [8.332, 5.416, 16.918], [0.482, 7.13, 19.644], [4.535, 4.532, 19.212], [9.524, 3.022, 21.096], [2.423, 9.628, 24.746], [2.665, 5.738, 20.456], [2.421, 2.944, 23.22], [0.678, 2.115, 20.122], [5.921, 8.193, 23.226], [7.774, 7.274, 20.611], [4.172, 6.79, 22.74], [4.192, 9.374, 19.006], [9.423, 9.625, 24.751], [7.671, 9.312, 22.933], [2.421, 1.568, 24.693], [9.385, 8.387, 21.162], [2.742, 2.464, 18.697], [4.174, 0.279, 24.318], [4.592, 6.403, 20.231], [9.353, 0.241, 18.188], [2.422, 6.819, 24.695], [0.672, 9.312, 22.93], [0.674, 6.791, 22.739], [5.886, 3.082, 16.622], [0.671, 4.062, 22.927], [5.922, 2.945, 23.22], [7.673, 0.278, 24.319], [2.419, 4.377, 24.747], [7.67, 6.792, 22.74], [2.268, 2.999, 21.159], [4.17, 1.541, 22.736], [7.672, 5.528, 24.319], [0.674, 1.54, 22.735], [9.422, 2.944, 23.22], [0.491, 4.225, 19.21], [5.923, 4.373, 24.749], [4.841, 1.253, 19.567], [4.171, 5.528, 24.321], [7.673, 1.54, 22.736], [3.416, 0.66, 17.964], [0.672, 5.528, 24.318], [9.422, 6.815, 24.693], [0.636, 9.122, 20.33], [4.172, 4.062, 22.932], [2.542, 8.525, 21.121], [9.422, 8.194, 23.224], [5.132, 7.049, 18.402], [4.175, 9.315, 22.929], [9.422, 1.564, 24.689], [0.604, 4.433, 16.176], [2.423, 8.195, 23.223], [3.902, 9.991, 20.815], [0.673, 0.279, 24.316], [2.634, 9.735, 16.753], [4.094, 2.987, 20.309], [10.049, 0.394, 20.194], [5.921, 9.622, 24.754], [2.21, 0.326, 20.066], [9.422, 4.375, 24.747], [5.961, 3.076, 21.158], [6.594, 1.709, 17.992], [3.903, 4.419, 15.687], [0.686, 5.553, 20.734], [5.923, 1.562, 24.687], [7.672, 4.062, 22.93], [5.919, 6.814, 24.695], [5.952, 5.982, 16.057], [6.578, 8.504, 16.239], [1.187, 8.113, 15.31], [1.345, 4.415, 13.669], [2.479, 4.727, 17.736], [9.39, 3.64, 17.184], [0.039, 8.728, 12.968], [0.074, 1.857, 18.162], [7.133, 0.126, 14.698], [1.133, 0.711, 12.325], [8.963, 9.505, 16.508], [10.289, 1.306, 13.573], [3.899, 7.765, 15.576], [4.42, 10.127, 14.62], [7.39, 10.495, 18.827], [5.76, 8.252, 20.944], [6.428, 5.673, 20.631], [7.937, 1.984, 13.227], [3.556, 1.803, 16.162], [9.977, 7.288, 17.323], [3.028, 1.501, 13.192]]}, "structure_after_r2SCAN": {"cell_angstrom": [10.5, 10.5, 30.0], "elements": "Si Si O O O Si O Si Si O O Si O O Si O O O O O O Si O O Si Si Si Si O O O Si O O O O Si O Si O O O O O Si O O O Si O O Si O Si O O Si O O O Si O Si O O O O O Si O Si O Hf O Hf O O O O O O O O O Hf Hf Hf Hf O O O O O O O Hf Hf Hf O O O O O Hf Hf O O O O Hf O Hf O O O Hf O Hf Hf O Hf O O Hf O O O O Hf Hf Hf O Hf O O O O O Hf O Hf O O O Ac O O Ac Ac Ce O O O Ce O O O Ac O O O Ac O Ac O", "tags": "110100111011100001001011010000100110001000000011011111000101111100111011111111111121212121222112112221222221222212122122121212212121112121111222111111111111111111111", "positions_angstrom": [[8.321, 5.644, 12.983], [5.671, 7.476, 9.549], [6.332, 1.3, 5.246], [5.175, 2.311, 11.311], [5.314, 8.679, 8.453], [4.929, 1.329, 6.099], [5.378, 10.412, 12.355], [8.682, 3.957, 10.541], [1.579, 8.608, 13.523], [9.841, 3.925, 6.973], [8.904, 2.501, 11.179], [2.732, 8.72, 16.199], [2.51, 9.873, 13.153], [1.359, 10.039, 5.492], [8.41, 9.022, 7.44], [3.289, 8.158, 5.673], [5.456, 6.79, 6.469], [7.78, 4.775, 11.665], [3.045, 9.826, 7.685], [9.927, 9.384, 7.011], [4.42, 6.568, 10.056], [8.284, 3.799, 7.434], [3.741, 4.445, 12.358], [5.327, 2.948, 13.914], [10.483, 0.13, 6.138], [9.156, 8.539, 12.776], [7.74, 1.018, 6.02], [6.879, 6.454, 7.164], [4.402, 2.863, 6.18], [0.426, 1.409, 7.008], [1.383, 3.216, 11.476], [3.821, 6.833, 6.452], [3.861, 0.31, 5.409], [7.873, 3.854, 18.648], [10.074, 4.838, 10.497], [8.003, 7.577, 6.835], [0.567, 2.962, 7.399], [3.082, 6.84, 7.93], [0.943, 4.043, 10.169], [7.867, 2.301, 7.007], [8.279, 9.181, 9.032], [9.19, 0.723, 5.266], [6.716, 6.516, 8.783], [3.444, 5.372, 5.825], [4.472, 10.071, 8.459], [1.948, 3.514, 6.825], [2.262, 7.727, 17.348], [4.18, 0.147, 9.958], [2.856, 9.693, 6.055], [9.107, 6.976, 12.422], [5.555, 0.846, 17.015], [3.367, 5.76, 9.109], [6.453, 8.244, 10.73], [7.951, 9.814, 15.282], [8.104, 3.951, 9.026], [0.556, 2.949, 9.017], [3.469, 4.04, 6.775], [8.526, 8.669, 14.266], [7.447, 10.14, 6.802], [7.065, 5.97, 13.908], [4.694, 3.484, 15.375], [1.892, 7.142, 13.043], [4.312, 3.001, 12.528], [9.373, 4.652, 13.767], [3.98, 4.497, 8.28], [5.157, 0.792, 7.633], [2.033, 5.21, 9.83], [6.753, 0.398, 10.224], [5.339, 0.699, 10.997], [7.414, 4.981, 6.739], [7.491, 9.47, 10.407], [8.488, 9.523, 11.682], [7.979, 4.664, 20.44], [0.471, 9.989, 18.151], [6.323, 9.572, 18.057], [9.246, 6.313, 20.385], [8.05, 8.551, 18.565], [8.441, 2.318, 16.568], [8.492, 6.043, 16.773], [0.738, 7.836, 19.504], [4.789, 5.185, 19.023], [9.784, 3.731, 20.898], [2.682, 10.352, 24.555], [2.931, 6.415, 20.296], [2.68, 3.668, 23.03], [0.94, 2.837, 19.851], [6.179, 8.916, 23.036], [8.046, 7.943, 20.426], [4.43, 7.513, 22.55], [4.436, 10.016, 18.826], [9.682, 10.348, 24.56], [7.93, 10.035, 22.743], [2.679, 2.292, 24.502], [9.621, 9.109, 20.98], [2.961, 3.11, 18.518], [4.432, 1.002, 24.127], [4.857, 7.065, 20.036], [9.597, 0.925, 17.935], [2.68, 7.542, 24.505], [0.93, 10.035, 22.74], [0.933, 7.514, 22.549], [5.965, 3.716, 16.371], [0.93, 4.785, 22.737], [6.18, 3.668, 23.03], [7.931, 1.001, 24.128], [2.678, 5.1, 24.556], [7.929, 7.515, 22.549], [2.518, 3.67, 20.971], [4.429, 2.264, 22.546], [7.931, 6.252, 24.129], [0.933, 2.263, 22.544], [9.681, 3.667, 23.03], [0.774, 4.907, 19.038], [6.182, 5.096, 24.559], [5.063, 1.902, 19.376], [4.43, 6.252, 24.131], [7.932, 2.263, 22.545], [3.614, 1.266, 17.776], [0.931, 6.251, 24.128], [9.681, 7.538, 24.503], [0.87, 9.825, 20.105], [4.431, 4.786, 22.742], [2.768, 9.245, 20.953], [9.681, 8.917, 23.034], [5.391, 7.715, 18.235], [4.434, 10.038, 22.738], [9.68, 2.287, 24.498], [0.775, 5.251, 16.033], [2.682, 8.918, 23.033], [4.152, 10.66, 20.609], [0.931, 1.002, 24.126], [2.862, 10.309, 16.582], [4.343, 3.639, 20.115], [10.294, 1.122, 19.932], [6.18, 10.346, 24.564], [2.451, 0.979, 19.809], [9.681, 5.098, 24.557], [6.213, 3.755, 20.967], [6.808, 2.373, 17.727], [3.916, 4.9, 15.3], [0.951, 6.249, 20.556], [6.182, 2.286, 24.497], [7.931, 4.786, 22.74], [6.178, 7.537, 24.505], [6.081, 6.536, 15.925], [6.762, 9.032, 16.123], [1.389, 8.636, 15.17], [1.674, 4.912, 13.527], [2.724, 5.363, 17.54], [9.584, 4.308, 16.87], [0.165, 9.14, 12.835], [0.268, 2.575, 17.878], [7.267, 0.51, 14.499], [1.254, 1.113, 12.288], [9.155, 10.131, 16.308], [10.537, 1.718, 13.655], [4.076, 8.293, 15.421], [4.622, 10.64, 14.502], [7.65, 11.208, 18.579], [6.013, 8.946, 20.759], [6.69, 6.338, 20.448], [8.133, 2.471, 13.4], [3.72, 2.324, 15.948], [10.202, 7.906, 17.129], [3.167, 1.928, 13.028]]}, "run_times": ["melt and quench of 2 cells with the learned potential PET-MAD, 64 runs (165 atoms): 2,107 to 7,137 s each on 4 vCPUs (AMD EPYC, Intel Xeon).", "r²SCAN relaxation, 128 runs (165 atoms): 450 to 18,720 s each on 16 vCPUs (AMD EPYC, Intel Xeon).", "HSE06 single point, 4 runs (165 atoms): 809 to 3,202 s each on 16 vCPUs (AMD EPYC, Intel Xeon)."]}